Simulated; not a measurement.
{"formula": "V12Ga3P", "space_group": "Pmmm", "property": "magnetic ground state among collinear orders", "method": {"name": "r²SCAN", "program": "dft", "known_error": "On metals of V to Ni other than oxides and halides in our tests, it told rightly whether a magnet has a net moment or is an antiferromagnet in 82 of 96, made strong magnets' net moments 14% too large on average, and gave moments to 13 of 22 that have no magnetic order. Its competing phases and elements may have used any of our builds. Put on one zero, their energies agreed within 0.13 meV per atom in nine of ten, but about one magnetic run in fifty ended in another state."}, "notes": ["The moments are spins alone, and a site's is that within a sphere whose radius is about 0.4 of its atom's shortest bond.", "A label such as V1 counts that element's sites, in the structure's order.", "Plain r²SCAN's moments in the antiferromagnetic metals that we tested were about right where the measured ones are large, but 1 to 2 μB too high where those are about 2 μB or less. Plain r²SCAN also gives moments, small or large, to many metals that have no magnetic order."], "caution": "Some of these results are doubtful; see the notes after them.", "values": {"magnetic_order": "antiferromagnetic", "kind_of_order_is_decided_in_this_method": false, "net_moment_μB_per_formula_unit": 0.0, "site_moments_μB": {"V1": [1.09, -1.09], "V2": [0.34, -0.34], "V3": [1.04, -1.04], "V4": [0.39, -0.39], "V5": [0.06, -0.06]}, "list_of_orders": [{"order": "spins opposed in all of the V4–V4 pairs at 2.29 Å and all of the V3–V3 pairs at 2.36 Å (0.5 to 1.0 μB on only 1/3 of the V)", "energy_meV_per_magnetic_atom": -5.7}, {"order": "spins opposed in none of the V5–V5 pairs at 2.30 Å, all of the V1–V1 pairs at 2.34 Å and none of the V3–V3 pairs at 2.36 Å (0.3 to 0.9 μB on only 3/4 of the V)", "energy_meV_per_magnetic_atom": -4.3}, {"order": "spins opposed in none of the V4–V4 pairs at 2.29 Å and all of the V3–V3 pairs at 2.36 Å (0.2 to 1.0 μB on only 1/3 of the V)", "energy_meV_per_magnetic_atom": -2.5}, {"order": "spins opposed in all of the V2–V2 pairs at 2.27 Å, all of the V5–V5 pairs at 2.30 Å, none of the V1–V1 pairs at 2.34 Å and none of the V3–V3 pairs at 2.36 Å", "energy_meV_per_magnetic_atom": -0.1}, {"order": "parallel spins (0.2 to 0.6 μB on only 5/6 of the V)", "energy_meV_per_magnetic_atom": 0}, {"order": "the ground state's order (spins opposed in all of the V2–V2 pairs at 2.27 Å, all of the V4–V4 pairs at 2.29 Å, all of the V1–V1 pairs at 2.34 Å and all of the V3–V3 pairs at 2.36 Å)", "energy_meV_per_magnetic_atom": 5.7}]}, "structure": {"cell": {"a": 4.727, "b": 4.729, "c": 9.521}, "sites": [["V", "2i", 0.249, 0, 0], ["V", "2j", 0.2592, 0, 0.5], ["V", "2r", 0, 0.5, 0.1257], ["V", "2r", 0, 0.5, 0.3782], ["V", "4v", 0.5, 0.2551, 0.2611], ["Ga", "1f", 0.5, 0.5, 0], ["Ga", "2q", 0, 0, 0.2529], ["P", "1h", 0.5, 0.5, 0.5]], "relaxed_in": "r²SCAN", "starting_structure": "a calculated one from the Alexandria database"}, "ground_state": {"method": "r²SCAN", "program": "dft", "energy_above_hull_meV_per_atom": 46}, "notes_on_the_results": {"notes": ["By their coarse meshes of k-points, the list's energies can be several meV off.", "The magnetic order is undecided, since the lowest states are too close to rank with confidence. One of them has a net moment of 4.7 μB per formula unit, and the values are for another. Spins are opposed in all of the V1–V1 pairs at 2.35 Å and in all at 2.37 Å. The spins form alternating (102) layers, 1.7 Å apart.", "This is the lowest state found from 49 collinear starts. The list's distances and energies, per magnetic atom, are from rougher runs with fewer k-points, on the structure relaxed from parallel spins. With the two compared states relaxed and with the full k-points, this state lies 11.1 meV per magnetic atom below parallel spins. The order that is lowest in the list has no final run to set against this one, so the pattern of the opposed spins is in doubt. The list leaves out further states, from +3.6 up. The atoms that count as magnetic here are 1/3 of the V.", "In its magnetic order, a distortion strains the crystal by up to 0.4% and shifts atoms by up to 0.07 Å, which is averaged out in the structure that is given."]}}